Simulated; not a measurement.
{"formula": "Ca2AuP", "space_group": "Fm-3m", "property": "band gap under pressure", "method": {"name": "r²SCAN, from cells of slightly less and more volume with the shape and atoms relaxed, at 0 K", "program": "dft", "known_error": "In our tests of r²SCAN on nine mostly stiff crystals without moments, the gap's dE/d ln V was on average 1.0 eV from the measured one and its dE/dP 7 meV per GPa, though a soft crystal's error per GPa can be many times that."}, "notes": ["The slopes leave out spin–orbit coupling, which can change them.", "The remaining notes are on the crystal's structure and ground state.", "With spin–orbit coupling a gap in r²SCAN is usually too narrow, so it needn't be nearer the real one than the gap without."], "caution": "Some of these results are doubtful; see the notes after them.", "structure": {"cell": {"a": 7.125}, "sites": [["Ca", "8c", 0.25, 0.25, 0.25], ["Au", "4a", 0, 0, 0], ["P", "4b", 0.5, 0.5, 0.5]], "relaxed_in": "r²SCAN", "starting_structure": "a calculated one from the Alexandria database"}, "values": {"gap_slope_with_pressure_meV_per_GPa": -19.7, "gap_slope_with_log_volume_eV": 1.16, "least_direct_gap_slope_with_log_volume_eV": null, "hydrostatic_bulk_modulus_GPa": 58.7}, "ground_state": {"method": "r²SCAN", "program": "dft", "energy_above_hull_meV_per_atom": 89, "band_gap_eV": 0.56, "band_gap_with_spin_orbit_eV": 0.31, "magnetic_order": "none"}, "notes_on_the_results": {"notes": ["With 2% less and more volume (steps of 0.02 in ln V), and the shape and atoms relaxed, the pressure changes by +1.23 and −1.12 GPa, which is a bulk modulus of 58.7 GPa.", "The r²SCAN gap changes by −23 meV when squeezed and by +23 meV when stretched, so dE/d ln V is 1.16 eV and dE/dP is −19.7 meV per GPa.", "The least direct gap changes by −7 meV when squeezed and by −19 meV when stretched. Those make no single slope. The squeezed side alone gives a dE/d ln V of 0.34 eV and the stretched side −0.97, and neither counts as a result.", "The remaining notes are on the crystal's structure and ground state.", "Another structure of this formula, one from Alexandria in space group P2_1/m, lies 68 meV per atom below the crystal.", "At its size, the gap in r²SCAN is typically 20 to 40% too narrow, by our tests, and can be under half the real one."]}, "run_times": {"this_property": ["r²SCAN relaxation in a fixed cell, 3 runs (4 atoms, 432 k-points, 1 step): 4 to 5 s each on 4 vCPUs (Intel Xeon), summing to 14 s.", "r²SCAN single point with band energies, 3 runs (4 atoms, 5×5×5 k-mesh, bands at 23 k-points): 3 to 4 s each on 4 vCPUs (Intel Xeon), summing to 11 s.", "Together these used 1.7 vCPU-minutes."]}}